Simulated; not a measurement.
{"formula": "Rb2LiNpCl6", "space_group": "Fm-3m", "property": "refractive index and optical absorption", "method": {"name": "r²SCAN+rVV10 by independent particles, moved to HSE06's gap, without excitons, local fields, phonons or spin–orbit coupling", "program": "dft", "known_error": "We have no test on magnets, and in our tests on 54 other crystals with direct gaps over 1.2 eV, it missed the refractive index measured below the gap by 3% on average."}, "notes": ["Spin–orbit coupling, which is left out, splits a partly filled f shell, and may change the gap and this spectrum markedly.", "The onsets share the error of HSE06's gap. We have no test on such magnets, and in our tests on four magnetic dioxides of actinides HSE06 missed the measured gap by 0.3 eV on average.", "The remaining notes are on the crystal's structure and ground state.", "A partly filled 5f shell has several states in r²SCAN, and a calculation can end in one that is up to 0.1 eV per atom above the lowest, with another gap and another ranking of the magnetic orders.", "The ground state's moments on neptunium are the spins alone, without the orbital moments that spin–orbit coupling brings. The real moments on neptunium, and their order, may be quite different, or they may vanish.", "r²SCAN puts the filled 5f levels of neptunium too high and the empty ones too low, so the real gap may be much wider than r²SCAN's, as it was by 1.5 to 2 eV in our tests of three dioxides.", "With spin–orbit coupling a gap in r²SCAN+rVV10 is usually too narrow, so it needn't be nearer the real one than the gap without.", "r²SCAN+rVV10 can choose the wrong magnetic order, or give one to a crystal that really has none."], "caution": "Some of these results are doubtful; see the notes after them.", "values": {"refractive_index_at_long_wavelengths": 1.67, "electronic_permittivity": 2.79, "refractive_index_at_589_nm": 1.69, "abbe_number": 42, "onset_of_direct_absorption_at_1_per_μm_eV": 4.7, "onset_above_band_gap_eV": 1.0, "onset_of_direct_absorption_at_10_per_μm_eV": 4.91, "direct_absorption_at_589_nm_per_μm": 0, "efficiency_of_an_ideal_solar_cell_0.5_μm_thick_by_direct_absorption_percent": 0.1}, "structure": {"cell": {"a": 10.434}, "sites": [["Rb", "8c", 0.25, 0.25, 0.25], ["Li", "4a", 0, 0, 0], ["Np", "4b", 0.5, 0.5, 0.5], ["Cl", "24e", 0.2406, 0, 0]], "relaxed_in": "r²SCAN+rVV10", "starting_structure": "a calculated one from the Alexandria database"}, "ground_state": {"method": "r²SCAN+rVV10", "program": "dft", "energy_above_hull_meV_per_atom": 56, "magnetic_order": "ferromagnetic", "kind_of_order_is_decided_in_this_method": false}, "notes_on_the_results": {"notes": ["Every transition is moved up by 1.88 eV, which makes the least direct gap 3.73 eV, as in HSE06. The band gap in HSE06 is 3.71 eV, and without phonons nothing is absorbed between the two.", "The transition across r²SCAN+rVV10's least direct gap, at Γ, is forbidden or nearly so: its Kane energy 2|p|²/m is under 0.01 eV. No transition at that point up to 3.0 eV higher has a mean Kane energy of 1 eV.", "Direct absorption that is under 1 per μm, but can still matter in a thick piece, begins at the least direct gap of 3.73 eV.", "Some polarisation reaches 1 per μm at 4.00 eV, and each has done so by 4.68 eV. But they don't all reach it at once until 4.91 eV.", "Up to 11 eV, the mean ε₂, smoothed by 0.1 eV, has peaks of 1.2 at 5.1 eV and 3.5 at 8.9 eV.", "The shift exceeds the gap that it corrects, so the strength of the absorption near the edge is uncertain. Where that absorption is strong, the index is uncertain too, even at long wavelengths. In a magnet one shift for all transitions is crude, and those within an ion's own shell, which colour many such crystals, are missing. Its magnetic order, with its orbitals, has less symmetry than the given structure, and so adds to any difference between polarisations. Domains, or warmth, would average that part out. With Np, spin–orbit coupling could lower the edge by anything from almost nothing to about 1.2 eV, and no value from this spectrum is corrected for that. If p, d or f levels of Np form a band edge, spin–orbit coupling mixes them, which can brighten a weak or forbidden transition, though not one that parity forbids, and can shrink the spread between polarisations. r²SCAN+rVV10 misplaces the f levels of Np, so the transitions from or to them are unreliable.", "The order of its spins splits polarisations that the given structure makes alike, so the spread of the onsets is unsure, and the birefringence may owe something to that order.", "The remaining notes are on the crystal's structure and ground state.", "The magnetic order is undecided, since the lowest states are too close to rank with confidence.", "A distortion to a lower symmetry strains the crystal by up to 1.1% and shifts atoms by up to 0.04 Å, which is averaged out in the structure that is given."]}, "run_times": {"this_property": ["HSE06 single point with band energies, 2 runs (10 atoms, 3×3×3 k-mesh, bands at 3 k-points, spin-polarised): 1.8 to 2.0 min each on 16 vCPUs (Intel Xeon).", "PBEsol+U single point, 3 runs (10 atoms, 2×2×2 k-mesh, spin-polarised): 8 to 41 s each on 4 vCPUs (Intel Xeon), summing to 63 s.", "PBEsol+U search for the lowest filling of the orbitals (10 atoms, 2×2×2 k-mesh, spin-polarised, light settings): 31 s on 4 vCPUs (Intel Xeon).", "r²SCAN+rVV10 single point with independent-particle optics, 2 runs (10 atoms, 5×5×5 k-mesh, spin-polarised): 5.3 min (1 k-point for the optics, 31 empty bands) and 21 min (63 empty bands, k·p interpolation between the k-points) on 4 vCPUs (Intel Xeon).", "Together these used 2.9 vCPU-hours."]}}